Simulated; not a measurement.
{"what": "the Si 2p and N 1s XPS lines at a defect", "defect": "a vacancy of N", "place": "4.6 Å into the amorphous Si₂N₂O from interface 2, Si(001) under Si₂N₂O", "stack": "Si₂N₂O on Si(001)", "series": ["XPS lines: the N vacancy in a stack of Si₂N₂O on Si(001), by its depth at interface 2, Si(001) under Si₂N₂O"], "model": "The clean cell has 244 atoms and is 11.5 × 11.5 Å in the plane. It repeats 18 Å of Si and 10 Å of amorphous Si₂N₂O, with no vacuum. In the plane the Si has r²SCAN's lattice constant (a = 5.444 Å). The film is one small, fully bonded network of about 2.9 g/cm³, which stands in for the glass. The channel's atoms with one, two and three bonds to O or N number 2, 6 and 1 at interface 1, and 2, 6 and 1 at interface 2. The cell is one of 48 networks that were annealed by switching bonds under a model of springs, with eight H atoms on chosen sorts of site. The learned potential PET-MAD relaxed the lowest, and r²SCAN chose among eight for a low energy, a clean gap, a small field in the channel and a usual density. The first choice broke bonds as it aged, and this is a later one. The cell was aged until 47 anneals and pushes with PET-MAD proposed nothing that r²SCAN put 0.01 eV lower. r²SCAN then relaxed its atoms and its period. A real interface has many local structures, and this is only one.", "method": "XPS binding energies by ΔSCF in VASP 6.6.1, with plane waves to 420 eV and PAW potentials, in the screened hybrid HSE06, the meta-GGA r²SCAN and the GGA PBEsol, each self-consistent. A binding energy is the total energy with one core electron taken from one atom, less the ground state's, with the atoms held. The valence electrons relax about the hole. The hole is spherical and has no spin, and the other core electrons are frozen, so there are no multiplets, spin–orbit splittings, satellites or widths. The structures were relaxed beforehand in our DFT code's HSE06. The runs have the one k-point (¼, ¼, ¼). The electron leaves the cell, and the hole's periodic images are removed by this study's own solution of Komsa and Pasquarello's model, with the layers' calculated optical permittivities. That leaves a lone hole at its nearest interface, with the thick layer on each side going on for ever, and with any layer of under 8.5 Å between them as it is. No layer has free carriers. The defect has the lowest form that a search found near its site, from starts that were built by rule or proposed by learned potentials. It's named as it was built, and its bonds show what it became. Only a few of the added and near atoms have a hole. Most near ones were picked for a bond to an added atom or for the largest change of their potential in our DFT code, so they aren't typical. Each charge has the spin that a search for lower electronic states found in our DFT code, and keeps it with the hole. Of the charges that stayed at the defect, those given are up to three that HSE06 has lowest as the Fermi level crosses the gap of Si, with the one at its top, and the neutral one of a bare O vacancy. None under −4 was tried, and those over +4 only for some impurities and added protons. The defect's own images are removed by that model too, with static permittivities, and its cell is lined up with the clean stack at the far atoms. The PAW files are H, N, O and Si_GW. VASP's warning from BRMIX comes once, as a charged cell's run starts from neutral atoms' densities, and is harmless there. Where mixing didn't settle, a run went on by direct minimisation, and any error from FEXCP is that first try's.", "known_errors": "Against measurements, this study's HSE06 values (r²SCAN's at metals) were off on average by 0.32 eV (28.4%) in 55 shifts of atoms at interfaces or defects (with the right sign in 50 of the 51 of 0.3 eV or more), 0.33 eV (12.1%) in 16 shifts between layers (with the right sign in 16 of the 16 of 0.3 eV or more) and 0.42 eV (42% of a typical shift of 1 eV) in 38 lines counted from another element's or from a metal's Fermi level. Our marks are 25% with nine right signs in ten for each of the first two groups, and 0.5 eV for the third. By those, the first misses. Without GeO₂'s values, whose miss led us to change Ge's PAW file, the first group was 0.29 eV (26.6%) off, and the first misses. 49 more measured values have no calculated one. A measured peak's assignment to a bonding is itself often inferred, and some were measured on another shell, as Ga's and Ge's 3d. Of the shifts in the first two groups, Si's 36 were 0.20 eV (10.8%) off. As a test of the frozen core, HSE06's shifts between gas molecules were set against all-electron ΔSCF in PySCF: Si 2p was, on average over 5 shifts, 0.26 eV (12%) too large; N 1s was, on average over 5 shifts, 0.07 eV (2%) off. In r²SCAN, a cell of twice the area moved six shifts in three clean stacks by up to 0.04 eV (4% of a shift of 1 eV), and a 4 × 4 mesh of k-points by up to 0.01. A shift between two layers includes this model's interface dipole. Its error can only be judged from the band offsets, which have the functional's own error too. Over this study's defects the size checks average 0.02, 0.03 and 0.07 eV at charges 0, ±1 and ±2 (about 9, 3 and 6% of the initial-state changes), though far-reaching forms have none. At ±3 and ±4, where few have one, the correction for the defect's images averages 0.4 eV (25%). No higher charge has one, so those are the least sure. ", "conventions": "A shift is positive where the binding energy is higher, and counts from a layer's mean line in the clean stack: Si 2p from that of the Si and N 1s from that of the amorphous Si₂N₂O. A mean line is that of the layer's regular inner atoms, with their mean initial state and the mean screening of up to three of them. A shift's initial-state part is that of the core's Kohn–Sham level in the ground state, and its final-state part is the rest, which comes from how the hole is screened. Each binding energy is calculated as a difference from the same line in a gas, and put on an absolute scale by the measured Si 2p at 107.3 eV in SiH₄ (as given in Ozaki, arXiv:1607.05544, 2016) and N 1s at 405.56 eV in NH₃ (as given in Huang, J. Chem. Theory Comput., 20, 7990, 2024). A shift uses no measured value. The valence edge of Si is its bulk's, at the layer's middle in the clean stack, in each functional's own bands, and a crystal's includes spin–orbit coupling. Its distance from this cell's last filled level is our DFT code's, with r²SCAN's for PBEsol. A measurement from the Fermi level is higher by that level's height over the edge. An IAO charge is an atom's charge in our DFT code's intrinsic atomic orbitals, in HSE06, without the hole. Atoms keep their numbers in the clean stack. A depth counts from the plane that divides two layers, which an interface's own atoms can lie on either side of. Both interfaces are Si(001) under Si₂N₂O. Added atoms follow the last. A change is an atom's binding energy with the defect, less its own in the clean stack. Places in Å count from the defect's centre, with z across the layers. A size check is what a cell of twice the area, relaxed again, would add to a line's initial-state part, going by the potential at that atom in our DFT code's HSE06. The values don't include it.", "mean_lines_of_the_clean_stack": [{"line": "Si 2p", "layer": "Si", "inner_atoms": 81, "of_which_a_hole_counts_in_the_mean": 1, "shift_eV": "the zero", "Si 2p binding energy from the valence edge of Si, eV": {"HSE06": 99.16, "r²SCAN": 99.3, "PBEsol": 99.62}, "standard_deviation_of_their_initial_state_shifts_in_PBEsol_eV": 0.12, "slope_of_the_layer's_initial_state_shifts_along_z_in_PBEsol_eV_per_nm": -0.03, "part of the line that is screening by the other layers, in the continuum model, eV": 0.02}, {"line": "Si 2p", "layer": "amorphous Si₂N₂O", "inner_atoms": 18, "of_which_a_hole_counts_in_the_mean": 3, "shift_eV": {"HSE06": 2.82, "r²SCAN": 2.94, "PBEsol": 2.61}, "Si 2p binding energy from the valence edge of Si, eV": {"HSE06": 101.98, "r²SCAN": 102.24, "PBEsol": 102.23}, "standard_deviation_of_their_initial_state_shifts_in_PBEsol_eV": 0.3, "slope_of_the_layer's_initial_state_shifts_along_z_in_PBEsol_eV_per_nm": 0.22, "part of the line that is screening by the other layers, in the continuum model, eV": -0.16}, {"line": "N 1s", "layer": "amorphous Si₂N₂O", "inner_atoms": 17, "of_which_a_hole_counts_in_the_mean": 3, "shift_eV": "the zero", "N 1s binding energy from the valence edge of Si, eV": {"HSE06": 397.24, "r²SCAN": 397.48, "PBEsol": 397.77}, "standard_deviation_of_their_initial_state_shifts_in_PBEsol_eV": 0.35, "slope_of_the_layer's_initial_state_shifts_along_z_in_PBEsol_eV_per_nm": 0.22, "part of the line that is screening by the other layers, in the continuum model, eV": -0.17}], "the_same_atoms_in_the_clean_stack": [{"atom": "Si211", "place": "3.6 Å into the amorphous Si₂N₂O from interface 1", "bonds_angstrom": {"N140": 1.719, "N161": 1.732, "N155": 1.733, "N129": 1.771}, "iao_charge": 1.51, "Si 2p shift, eV": {"HSE06": 2.94, "r²SCAN": 3.03, "PBEsol": 2.7}, "parts_of_PBEsol's_shift_eV": {"initial_state": 1.37, "final_state": 1.33}}, {"atom": "N126", "place": "4.1 Å into the amorphous Si₂N₂O from interface 2", "bonds_angstrom": {"Si193": 1.733, "Si209": 1.739, "Si179": 1.77}, "bond_angles_degrees": [81, 115, 157], "iao_charge": -1.13, "N 1s shift, eV": {"HSE06": -0.53, "r²SCAN": -0.54, "PBEsol": -0.48}, "parts_of_PBEsol's_shift_eV": {"initial_state": -0.39, "final_state": -0.09}}, {"atom": "N143", "place": "3.6 Å into the amorphous Si₂N₂O from interface 2", "bonds_angstrom": {"Si209": 1.74, "Si212": 1.741, "Si179": 1.757}, "bond_angles_degrees": [82, 122, 151], "iao_charge": -1.1, "N 1s shift, eV": {"HSE06": -0.29, "r²SCAN": -0.3, "PBEsol": -0.26}, "parts_of_PBEsol's_shift_eV": {"initial_state": -0.14, "final_state": -0.12}}], "with_the_defect": [{"charge": "+1", "net_spin_moment_mu_B": 0, "Fermi levels at which our DFT code's HSE06 has it lowest of the charges that stayed at the defect, in eV over the valence edge of Si where that layer comes nearest, in a gap of 1.13 eV": [0.0, 1.13], "place": "4.6 Å into the amorphous Si₂N₂O from interface 2", "new_bonds_angstrom": {"N126–Si211": 1.8, "Si179–O241": 1.81}, "broken_bonds_angstrom": {"N126–Si179": 3.76}, "atoms_with_a_hole": [{"atom": "Si211", "which": "1.9 Å from the defect's centre", "place": "3.6 Å into the amorphous Si₂N₂O from interface 1", "bonds_angstrom": {"N140": 1.701, "N161": 1.716, "N126": 1.796, "N155": 1.845}, "iao_charge": 1.48, "Si 2p shift, eV": {"HSE06": 3.37, "r²SCAN": 3.4, "PBEsol": 3.04}, "parts_of_PBEsol's_shift_eV": {"initial_state": 1.83, "final_state": 1.21}, "change_eV": {"HSE06": 0.43, "r²SCAN": 0.38, "PBEsol": 0.34}, "parts_of_PBEsol's_change_eV": {"initial_state": 0.46, "final_state": -0.12}, "size_check_eV": -0.03}, {"atom": "N126", "which": "1.5 Å from the defect's centre", "place": "4.6 Å into the amorphous Si₂N₂O from interface 2", "bonds_angstrom": {"Si193": 1.738, "Si209": 1.744, "Si211": 1.796}, "bond_angles_degrees": [112, 124, 124], "iao_charge": -1.09, "N 1s shift, eV": {"HSE06": 0.6, "r²SCAN": 0.57, "PBEsol": 0.54}, "parts_of_PBEsol's_shift_eV": {"initial_state": 0.8, "final_state": -0.26}, "change_eV": {"HSE06": 1.13, "r²SCAN": 1.1, "PBEsol": 1.02}, "parts_of_PBEsol's_change_eV": {"initial_state": 1.19, "final_state": -0.17}, "size_check_eV": -0.01}, {"atom": "N143", "which": "2.9 Å from the defect's centre", "place": "3.6 Å into the amorphous Si₂N₂O from interface 2", "bonds_angstrom": {"Si179": 1.692, "Si212": 1.747, "Si209": 1.754}, "bond_angles_degrees": [115, 118, 127], "iao_charge": -1.09, "N 1s shift, eV": {"HSE06": 0.69, "r²SCAN": 0.64, "PBEsol": 0.61}, "parts_of_PBEsol's_shift_eV": {"initial_state": 0.72, "final_state": -0.11}, "change_eV": {"HSE06": 0.98, "r²SCAN": 0.94, "PBEsol": 0.87}, "parts_of_PBEsol's_change_eV": {"initial_state": 0.85, "final_state": 0.02}, "size_check_eV": 0.03}], "near_atoms_angstrom": {"N126": [0.43, -1.44, -0.01], "Si209": [1.09, -0.39, 1.22], "Si202": [-0.71, 1.0, 1.39], "Si211": [0.68, -0.76, -1.66], "N155": [0.51, 0.88, -2.48], "N163": [-2.16, 0.06, 1.67], "N149": [-1.66, 2.19, 0.6], "N140": [2.35, -0.49, -1.53], "N143": [2.72, 0.2, 0.99], "Si193": [-0.31, -2.97, 0.3], "O224": [-2.32, -0.84, -1.79], "N139": [0.95, -0.83, 2.89], "Si191": [2.16, 1.13, -2.07], "N161": [-0.04, -1.97, -2.64], "N153": [2.23, 2.35, -0.86], "N152": [-0.26, 1.62, 2.97], "Si196": [-1.6, -2.29, -2.0]}, "PBEsol's initial-state changes of the near atoms' lines, with no hole, eV": {"N126 1s": 1.19, "Si209 2p": 0.33, "Si202 2p": 0.04, "Si211 2p": 0.46, "N155 1s": 0.74, "N163 1s": 0.25, "N149 1s": 0.54, "N140 1s": 0.37, "N143 1s": 0.85, "Si193 2p": 0.15, "O224 1s": 0.36, "N139 1s": 0.68, "Si191 2p": 0.53, "N161 1s": 0.31, "N153 1s": 0.6, "N152 1s": -0.15, "Si196 2p": 0.44}}], "agreement_of_the_functionals_on_the_changes": {"margin": 0.1, "all methods": {"on_each_atom's_sign": {"agree": 3, "disagree": 0}, "on_each_pair's_order": {"agree": 3, "disagree": 0}}, "r²SCAN against HSE06": {"on_each_atom's_sign": {"agree": 3, "disagree": 0}, "on_each_pair's_order": {"agree": 3, "disagree": 0}, "mean_difference": -0.04, "mean_absolute_difference_as_percent_of_the_mean_size": 4.7, "mean_absolute_difference_in_changes_between_atoms_as_percent_of_their_mean_size": 2.9}, "PBEsol against HSE06": {"on_each_atom's_sign": {"agree": 3, "disagree": 0}, "on_each_pair's_order": {"agree": 3, "disagree": 0}, "mean_difference": -0.103, "mean_absolute_difference_as_percent_of_the_mean_size": 12.2, "mean_absolute_difference_in_changes_between_atoms_as_percent_of_their_mean_size": 2.9}}, "median minutes for one hole on 32 CPUs, with each functional starting from the last one's orbitals": {"PBEsol": 2.9, "r²SCAN": 3.9, "HSE06": 17.4}, "run_times": ["single points of the ground state in VASP, in PBEsol, then r²SCAN, then HSE06, 2 runs (243 to 244 atoms): 1,857 to 2,031 s each on 32 vCPUs (AMD EPYC).", "single points with a core hole in VASP, in PBEsol, then r²SCAN, then HSE06, 13 runs (243 to 244 atoms): 1,027 to 1,942 s each on 32 vCPUs (AMD EPYC, Intel Xeon)."]}